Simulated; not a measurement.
{"formula": "Sc3AgZn8", "space_group": "P3m1", "property": "orbital make-up of the electronic states", "method": {"name": "r²SCAN, with Löwdin's projections of the states", "program": "our DFT code", "known_error": "In our tests on 61 crystals, our DFT code and VASP agreed within 0.05 eV on a centre and 1 point on a share nine times in ten, but another choice of orbitals often changes a share by 10 to 60% of itself, and typically moves a centre by 0.1 eV, or by 0.3 for an early metal's d and 0.7 for a metal's p."}, "notes": ["Our DFT code projects the states on free atoms' orbitals, made orthogonal by Löwdin's method, and our own script averages over energy, so counts and shares are approximate.", "A shell's centre is the mean energy of the middle 80% of its filled states, over all its element's atoms, and its marks are the means around their 10% and 90% points. Its count includes its share of the bonds, so a formally empty shell has one too.", "In our tests against measurement (in arXiv:1505.05245 and arXiv:2007.11150), r²SCAN put the d states of Zn and Cd 1.6 to 3.2 eV too high.", "Energies are from the Fermi level, and states are counted down to −12 eV, or −17 for Sc 3d and Zn 3d. A shell may have gaps between its marks, so its centre is a mean and needn't be a level. Weight in a distant band can pull a mark far out, and the centre too.", "Densities of states are of both spins, and are converged to about 5%, except beside narrow peaks and in dips. Those at the Fermi level are averaged over about 0.1 eV, so beside a steep edge they take in its tail.", "The rest of the states lies in shells that aren't named, such as most elements' outer s, or in no orbital, as between the atoms. Most metals' empty p shells aren't projected on, so their neighbours' counts and shares take in part of that weight.", "The d shell of Sc is wide enough to take in part of the neighbours' states, so its weight in the filled states and at the Fermi level can be too high."], "values": {"filled_shells": {"Sc 3d": {"electrons_per_atom": 2.2, "centre_eV": -1.69, "lower_mark_eV": -5.7, "upper_mark_eV": -0.2}, "Ag 4d": {"electrons_per_atom": 9.8, "centre_eV": -5.18, "lower_mark_eV": -6.0, "upper_mark_eV": -4.4}, "Zn 3d": {"electrons_per_atom": 10.0, "centre_eV": -7.64, "lower_mark_eV": -8.2, "upper_mark_eV": -7.1}}, "states_at_the_fermi_level_per_eV_per_atom": 0.56, "mean_states_per_eV_per_atom_in_ranges_from_the_fermi_level": {"−1.5 to 0 eV": 0.43, "−0.3 to 0 eV": 0.53, "0 to 0.3 eV": 0.53, "0 to 1.5 eV": 0.61}, "shares_at_the_fermi_level_percent": {"Sc 3d": 61, "Zn 3d": 2, "Ag 4d": 1, "the rest": 37}, "states_at_the_fermi_level_per_eV_per_atom_of_its_element": {"Sc 3d": 1.35, "Ag 4d": 0.062, "Zn 3d": 0.014}}, "structure": {"cell": {"a": 5.147, "c": 8.415}, "sites": [["Sc", "1a", 0, 0, 0], ["Sc", "1a", 0, 0, 0.3773], ["Sc", "1b", "1/3", "2/3", 0.5081], ["Ag", "1b", "1/3", "2/3", 0.8749], ["Zn", "1c", "2/3", "1/3", 0.4478], ["Zn", "1c", "2/3", "1/3", 0.9422], ["Zn", "3d", 0.4965, 0.5035, 0.1923], ["Zn", "3d", 0.837, 0.163, 0.6913]], "relaxed_in": "r²SCAN", "starting_structure": "a calculated one from the Alexandria database"}, "ground_state": {"method": "r²SCAN", "program": "our DFT code", "energy_above_hull_meV_per_atom": 18, "magnetic_order": "none"}, "notes_on_the_results": {"notes": ["Within 1.5 eV of the Fermi level the density of states, per eV and atom and averaged over about 0.1 eV, is highest (1.00) at the upper end of that range. Within 1.5 eV of the Fermi level it is lowest (0.31) at −0.45 eV."]}, "run_times": {"this_property": ["Our DFT code, r²SCAN single point with density of states (12 atoms, 320 k-points, 1,800-point k-mesh for the density of states): 32 s on 16 vCPUs (AMD EPYC)."]}}